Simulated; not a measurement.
{"formula": "Sc4MgGa3", "space_group": "R-3m", "property": "Bader charges", "method": {"name": "r²SCAN, with Bader's analysis of the density", "program": "our DFT code", "known_error": "In our tests on over 100 crystals, our DFT code's and VASP's mean charges of an element differed by 0.01 e in the median, and by about 0.3 e at most, in perchlorates, where our DFT code's match a calculation with all the electrons."}, "notes": ["Sites are numbered by element in the order of the structure's list, and are given only where an element's atoms differ by 0.05 e or more.", "A Bader charge is not an oxidation state: in a salt it's usually smaller, and in an alloy it also counts how the atoms share the space.", "Our own script averages the atoms' charges, and gives any maximum of the density on a bond between two like atoms of a non-metal or metalloid to those atoms.", "Electrons between the atoms, as in an electride, count as an atom's unless the density has a maximum there."], "values": {"mean_charges_e": {"Sc": 1.32, "Mg": 1.27, "Ga": -2.19}, "charges_of_unlike_sites_e": {"Sc1": 1.35, "Sc2": 1.29, "Ga1": -1.75, "Ga2": -2.4}, "mean_basin_volumes_Å3": {"Sc": 13.0, "Mg": 8.1, "Ga": 31.7}}, "structure": {"cell": {"a": 4.781, "c": 23.568}, "sites": [["Sc", "6c", 0, 0, 0.1301], ["Sc", "6c", 0, 0, 0.382], ["Mg", "3a", 0, 0, 0], ["Ga", "3b", 0, 0, 0.5], ["Ga", "6c", 0, 0, 0.2594]], "relaxed_in": "r²SCAN", "starting_structure": "a calculated one from the Alexandria database"}, "ground_state": {"method": "r²SCAN", "program": "our DFT code", "energy_above_hull_meV_per_atom": 48, "magnetic_order": "none"}, "run_times": {"this_property": ["Our DFT code, r²SCAN single point with Bader charges (8 atoms, 784 k-points): 24 s on 4 vCPUs (AMD EPYC)."]}}